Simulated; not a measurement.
{"material": "amorphous SiO₂/largely crystalline HfO₂ with an oxide layer of Th, at 10.9×10¹⁴ cations/cm²", "family": "thinner and thicker dipole layers between amorphous silica and largely crystalline hafnia", "design": {"dopant": "Th", "codopant": null, "share": 50, "cations": 12}, "added_cations_1e14_per_cm2": {"Th": 10.88}, "method": "Learned potentials made this structure. NEP89 quenched the two films, and PET-MAD relaxed them, and then, with every mass set to 25 u, melted the middle of the stack at 5000 K, held it at 3200 K for 4.5 ps, cooled it to 1400 K in 9 ps and then to 100 K, and relaxed it. r²SCAN at 500 eV (PAW, Γ point, dipole correction) then relaxed it for up to 12 steps, towards 0.12 eV/Å. Atoms tagged 0 stayed where the potentials put them, and those tagged 2 moved as one body. The undoped stacks' and crystalline oxides' values were calculated beforehand in the DFT code, with the same PAW files. A threshold shift is the vacuum step of a blank, which is the same stack with a layer of HfO₂, less this stack's. The blank's layer has as many cations as this one. What HSE06 adds to the blank is taken from a blank with eight. No cell was tested for whether bonds still join the silica to the hafnia.", "check_against_measurements": "At this dose the method failed its check. With La, Al and Y, mean shifts from the blank were 0.37 V off, where predicting no shift gives 0.29, though the three came out in the measured order. From the stack with no layer, which wasn't the check's zero, they were 0.20 V off. The measured values were interpolated or scaled from other doses, and the other elements and quantities are unchecked at this one. No measured shift was compared for Th.", "limits": "There is no silicon channel, gate metal or fixed charge, and the layer was put at the interface by hand. The potentials have no explicit long-range electrostatics. PET-MAD's energies favour large dipoles more than r²SCAN's do, so it probably exaggerates differences between layers. The slab's free faces can set its gap. The melt's height is fixed by an assumed volume for each oxide, which the added thickness mostly repeats.", "note": "This is one small glass. Its step scatters from glass to glass by 0.6 to 1.2 V, depending on the layer, so only the mean of many is a prediction. A state's shares are as the DFT code divides it among the atoms, and another division would give other shares.", "zero_of_the_shifts": "The blank only adds HfO₂ to HfO₂, which should shift nothing, yet its vacuum step lies 0.41 ± 0.05 V from that of the stack with no layer, for an unknown cause. So the zero of these shifts is unsure by about that much, and those from the blank were mostly more negative than the measured ones.", "threshold_shift_of_all_cells_V": {"mean": -0.515, "standard_error": 0.069, "cells": 127, "mean_from_the_stack_with_no_layer": -0.105}, "r2SCAN": {"vacuum_step_hafnia_less_silica_eV": -0.827, "slab_gap_eV": 4.392, "highest_filled_state_shares": {"O": 0.95, "Si": 0.0, "Hf": 0.04, "Th": 0.0}, "lowest_empty_state_shares": {"O": 0.5, "Si": 0.03, "Hf": 0.06, "Th": 0.41}, "threshold_shift_V": -0.829, "largest_force_left_eV_per_angstrom": 0.12, "dopants": {"Th": {"effective_coordination_number": 6.48, "oxygen_bond_angstrom": 2.373, "share_of_its_oxygens_on_Si": 0.41, "share_of_its_oxygens_on_Hf": 0.46}}, "Si_O_Si_bridges": 39, "oxygens_on_one_Si": 18, "O_O_bonds": 0}, "structure_from_the_learned_potentials": {"cell_angstrom": [10.5, 10.5, 31.0], "elements": "O Si O O Si O O O O O O O Si Si O O Si Si O O Si O O O O O O Si Si O Si Si O Si Si Si O Si O O O Si Si O O O O O Si Si O O Si Si O O O O O O Si O O O O Si O O O O Si O O O O Hf O O Hf O O O O O O O Hf O O O O O O Hf O O O O Hf O O O Hf Hf O O Hf Hf O O O O O O O O Hf O Hf O Hf Hf O Hf O Hf O Hf O Hf Hf O Hf O O Hf O Hf Hf O O Hf O Hf Th Th O O O Th O O O O Th O O O O Th O Th O Th O Th O O O Th O O O Th Th O O O O Th", "tags": "111010100010011100000100100111111011000101011111000100100001010010110010122222112211112221212122112212111122211111121222122221212111212122211211111111111111111111111111111111111111", "positions_angstrom": [[3.292, 5.402, 12.87], [4.768, 7.984, 15.909], [0.61, 3.694, 12.34], [10.174, 3.996, 5.149], [6.556, 2.882, 12.796], [6.128, 1.006, 5.627], [5.646, 1.426, 10.106], [4.032, 7.667, 8.251], [0.287, 7.834, 7.465], [8.171, 8.088, 7.815], [8.501, 0.386, 15.666], [9.475, 1.37, 5.54], [5.433, 10.312, 6.522], [2.687, 4.631, 9.311], [10.184, 8.148, 9.719], [8.539, 0.223, 12.083], [9.619, 8.668, 8.215], [2.504, 10.096, 6.783], [2.319, 4.42, 5.528], [2.261, 8.677, 5.981], [0.765, 8.012, 5.921], [7.043, 7.05, 9.906], [1.303, 0.606, 6.41], [10.314, 9.224, 5.31], [4.691, 7.295, 14.416], [5.412, 8.695, 6.204], [7.575, 3.194, 5.451], [1.015, 7.297, 10.317], [6.741, 6.911, 11.471], [3.946, 4.743, 10.305], [0.858, 3.28, 13.924], [8.669, 1.458, 11.037], [10.004, 4.221, 9.826], [4.936, 7.294, 6.946], [4.444, 5.1, 11.775], [0.46, 3.298, 10.766], [6.409, 2.52, 7.754], [6.594, 1.3, 8.815], [6.242, 6.45, 7.394], [1.85, 3.344, 9.909], [8.523, 5.543, 8.373], [6.277, 3.586, 15.565], [10.264, 0.127, 6.194], [8.062, 1.082, 9.548], [10.232, 1.841, 10.83], [8.313, 6.045, 16.274], [0.859, 7.141, 11.907], [7.555, 5.875, 12.385], [9.132, 2.937, 5.858], [0.816, 5.0, 5.782], [6.099, 10.469, 8.004], [4.622, 9.309, 10.188], [6.217, 2.586, 6.128], [9.75, 4.507, 8.247], [2.362, 8.266, 10.353], [9.269, 3.171, 7.462], [0.504, 5.069, 7.38], [4.152, 6.164, 6.07], [0.719, 6.55, 5.217], [6.882, 8.293, 12.324], [3.755, 4.588, 6.3], [9.531, 7.342, 18.187], [2.544, 9.824, 8.375], [3.454, 4.271, 7.864], [0.628, 1.539, 17.778], [7.463, 6.754, 8.386], [3.856, 9.32, 15.986], [5.466, 3.992, 12.343], [3.888, 0.28, 6.38], [4.923, 3.544, 5.802], [3.449, 8.801, 9.259], [9.679, 10.195, 7.657], [3.646, 8.225, 19.215], [2.76, 2.484, 23.831], [0.034, 2.476, 24.025], [4.164, 7.726, 24.321], [2.792, 0.727, 25.782], [8.044, 0.728, 25.782], [10.484, 4.278, 20.407], [3.723, 2.956, 19.908], [0.028, 5.972, 24.03], [8.038, 4.227, 25.796], [3.896, 0.915, 22.17], [6.635, 7.413, 21.733], [9.163, 2.705, 20.238], [1.292, 0.847, 21.706], [9.411, 4.223, 24.321], [2.788, 4.224, 25.791], [0.353, 0.721, 25.84], [0.012, 9.224, 16.448], [2.751, 5.97, 23.834], [5.773, 5.118, 15.346], [8.001, 5.97, 23.835], [7.82, 5.839, 21.782], [8.011, 2.486, 23.835], [0.035, 9.471, 24.022], [5.983, 9.503, 20.611], [6.73, 5.333, 19.826], [1.502, 2.475, 25.413], [8.041, 7.724, 25.786], [4.85, 2.814, 15.471], [5.599, 7.73, 25.851], [2.945, 6.206, 18.44], [2.532, 2.368, 18.318], [6.358, 2.332, 20.54], [9.236, 4.242, 22.171], [4.164, 4.227, 24.32], [6.753, 2.478, 25.418], [5.28, 9.475, 24.029], [8.655, 0.655, 21.998], [1.37, 5.918, 19.844], [4.186, 9.826, 13.016], [2.039, 6.924, 14.82], [3.955, 4.204, 22.189], [6.642, 4.264, 22.198], [0.349, 7.724, 25.846], [5.322, 4.006, 20.635], [5.604, 0.727, 25.843], [9.416, 7.722, 24.318], [5.597, 4.227, 25.85], [8.184, 5.782, 18.313], [4.17, 0.729, 24.317], [2.789, 7.724, 25.788], [6.748, 5.976, 25.421], [5.285, 2.479, 24.028], [7.848, 2.567, 21.743], [5.277, 5.978, 24.034], [5.49, 7.633, 20.036], [2.758, 9.474, 23.832], [2.634, 6.022, 21.718], [10.366, 7.674, 20.358], [8.895, 9.201, 20.07], [1.501, 9.471, 25.413], [3.972, 7.629, 22.099], [8.01, 9.474, 23.834], [2.58, 2.499, 21.666], [0.347, 4.222, 25.847], [9.421, 0.723, 24.316], [6.751, 9.476, 25.415], [4.23, 6.772, 16.893], [2.759, 0.548, 19.262], [1.497, 5.971, 25.417], [1.417, 4.297, 21.888], [7.67, 9.282, 21.688], [7.182, 6.799, 14.401], [3.368, 4.972, 15.131], [10.383, 2.075, 14.475], [2.811, 4.381, 17.478], [6.878, 7.605, 18.589], [9.246, 2.348, 16.757], [2.939, 1.224, 16.664], [0.956, 9.221, 19.612], [7.194, 3.364, 16.865], [5.142, 6.559, 11.614], [3.699, 0.938, 14.577], [6.359, 8.393, 16.028], [9.154, 7.714, 22.134], [7.228, 3.282, 14.241], [8.603, 0.734, 18.26], [2.887, 9.598, 21.312], [7.745, 2.645, 11.712], [5.923, 10.292, 11.625], [1.239, 2.76, 19.897], [10.304, 0.764, 19.976], [1.371, 7.658, 21.712], [9.875, 10.191, 14.087], [5.681, 1.534, 13.115], [9.166, 8.011, 14.514], [1.646, 7.33, 17.496], [0.066, 6.826, 15.97], [2.441, 2.815, 14.062], [0.773, 4.547, 14.96], [9.188, 5.943, 20.239], [2.131, 9.62, 17.594], [8.232, 9.236, 17.456], [4.119, 5.826, 20.113], [9.638, 4.349, 18.206], [1.596, 9.874, 13.899], [1.693, 5.961, 9.546], [2.742, 7.982, 12.981]]}, "structure_after_r2SCAN": {"cell_angstrom": [10.5, 10.5, 31.0], "elements": "O Si O O Si O O O O O O O Si Si O O Si Si O O Si O O O O O O Si Si O Si Si O Si Si Si O Si O O O Si Si O O O O O Si Si O O Si Si O O O O O O Si O O O O Si O O O O Si O O O O Hf O O Hf O O O O O O O Hf O O O O O O Hf O O O O Hf O O O Hf Hf O O Hf Hf O O O O O O O O Hf O Hf O Hf Hf O Hf O Hf O Hf O Hf Hf O Hf O O Hf O Hf Hf O O Hf O Hf Th Th O O O Th O O O O Th O O O O Th O Th O Th O Th O O O Th O O O Th Th O O O O Th", "tags": "111010100010011100000100100111111011000101011111000100100001010010110010122222112211112221212122112212111122211111121222122221212111212122211211111111111111111111111111111111111111", "positions_angstrom": [[3.273, 5.432, 12.759], [4.685, 8.08, 15.782], [0.538, 3.773, 12.285], [10.174, 3.996, 5.149], [6.584, 2.917, 12.797], [6.128, 1.006, 5.627], [5.638, 1.453, 10.09], [4.032, 7.667, 8.251], [0.287, 7.834, 7.465], [8.171, 8.088, 7.815], [8.362, 0.456, 15.487], [9.475, 1.37, 5.54], [5.433, 10.312, 6.522], [2.696, 4.63, 9.31], [10.173, 8.155, 9.712], [8.524, 0.221, 12.02], [9.619, 8.668, 8.215], [2.504, 10.096, 6.783], [2.319, 4.42, 5.528], [2.261, 8.677, 5.981], [0.765, 8.012, 5.921], [7.024, 7.114, 9.863], [1.303, 0.606, 6.41], [10.314, 9.224, 5.31], [4.588, 7.388, 14.3], [5.412, 8.695, 6.204], [7.575, 3.194, 5.451], [0.992, 7.285, 10.301], [6.767, 6.932, 11.412], [3.99, 4.74, 10.259], [0.748, 3.333, 13.853], [8.678, 1.478, 11.016], [9.998, 4.22, 9.812], [4.936, 7.294, 6.946], [4.468, 5.121, 11.73], [0.457, 3.308, 10.737], [6.409, 2.52, 7.754], [6.594, 1.3, 8.815], [6.242, 6.45, 7.394], [1.861, 3.339, 9.904], [8.523, 5.543, 8.373], [6.17, 3.702, 15.532], [10.264, 0.127, 6.194], [8.065, 1.112, 9.53], [10.246, 1.842, 10.806], [8.193, 6.042, 16.048], [0.823, 7.168, 11.886], [7.614, 5.898, 12.284], [9.132, 2.937, 5.858], [0.816, 5.0, 5.782], [6.099, 10.469, 8.004], [4.611, 9.313, 10.176], [6.217, 2.586, 6.128], [9.75, 4.507, 8.247], [2.345, 8.248, 10.321], [9.269, 3.171, 7.462], [0.504, 5.069, 7.38], [4.152, 6.164, 6.07], [0.719, 6.55, 5.217], [6.88, 8.323, 12.249], [3.755, 4.588, 6.3], [9.357, 7.434, 17.922], [2.544, 9.824, 8.375], [3.454, 4.271, 7.864], [0.437, 1.705, 17.566], [7.463, 6.754, 8.386], [3.785, 9.423, 15.849], [5.5, 4.026, 12.321], [3.888, 0.28, 6.38], [4.923, 3.544, 5.802], [3.444, 8.797, 9.253], [9.679, 10.195, 7.657], [3.461, 8.353, 19.011], [2.564, 2.613, 23.571], [-0.161, 2.605, 23.765], [3.968, 7.854, 24.061], [2.597, 0.856, 25.522], [7.848, 0.857, 25.522], [10.317, 4.409, 20.149], [3.541, 3.086, 19.664], [-0.168, 6.101, 23.77], [7.842, 4.356, 25.536], [3.717, 1.049, 21.917], [6.46, 7.53, 21.464], [8.972, 2.855, 19.982], [1.112, 0.964, 21.477], [9.215, 4.352, 24.061], [2.592, 4.353, 25.531], [0.158, 0.85, 25.58], [-0.075, 9.347, 16.236], [2.556, 6.099, 23.574], [5.638, 5.196, 15.192], [7.806, 6.099, 23.575], [7.633, 5.945, 21.522], [7.815, 2.615, 23.575], [-0.161, 9.6, 23.762], [5.819, 9.62, 20.334], [6.57, 5.378, 19.586], [1.306, 2.604, 25.153], [7.845, 7.852, 25.526], [4.784, 2.871, 15.442], [5.404, 7.859, 25.591], [2.792, 6.32, 18.25], [2.354, 2.466, 18.1], [6.163, 2.417, 20.317], [9.055, 4.382, 21.92], [3.968, 4.356, 24.06], [6.557, 2.607, 25.158], [5.085, 9.604, 23.769], [8.474, 0.778, 21.732], [1.198, 6.044, 19.612], [4.174, 9.903, 12.945], [1.948, 6.901, 14.67], [3.769, 4.318, 21.944], [6.45, 4.38, 21.965], [0.154, 7.853, 25.586], [5.144, 4.102, 20.402], [5.408, 0.856, 25.583], [9.22, 7.85, 24.058], [5.401, 4.356, 25.589], [7.998, 5.827, 18.085], [3.974, 0.858, 24.057], [2.593, 7.852, 25.528], [6.552, 6.105, 25.161], [5.09, 2.608, 23.768], [7.662, 2.694, 21.484], [5.082, 6.107, 23.774], [5.318, 7.761, 19.781], [2.563, 9.603, 23.572], [2.453, 6.141, 21.476], [10.192, 7.791, 20.091], [8.709, 9.316, 19.812], [1.305, 9.6, 25.153], [3.789, 7.764, 21.858], [7.815, 9.603, 23.573], [2.394, 2.62, 21.419], [0.151, 4.351, 25.587], [9.225, 0.852, 24.055], [6.555, 9.604, 25.155], [4.154, 6.884, 16.775], [2.566, 0.667, 19.04], [1.301, 6.1, 25.157], [1.237, 4.432, 21.65], [7.489, 9.392, 21.424], [7.074, 6.858, 14.267], [3.287, 5.032, 15.005], [10.315, 2.077, 14.33], [2.657, 4.509, 17.276], [6.734, 7.661, 18.369], [9.096, 2.49, 16.567], [2.742, 1.297, 16.461], [0.752, 9.365, 19.362], [7.049, 3.618, 16.88], [5.177, 6.574, 11.586], [3.612, 1.021, 14.449], [6.272, 8.497, 15.862], [8.973, 7.836, 21.875], [7.208, 3.338, 14.273], [8.466, 0.885, 18.058], [2.703, 9.715, 21.081], [7.787, 2.677, 11.726], [5.922, 10.324, 11.6], [1.061, 2.877, 19.68], [10.104, 0.903, 19.77], [1.197, 7.783, 21.446], [9.846, 10.213, 14.03], [5.708, 1.576, 13.098], [9.055, 8.033, 14.422], [1.499, 7.423, 17.286], [-0.06, 6.786, 15.801], [2.348, 2.948, 13.997], [0.523, 4.549, 14.915], [9.004, 6.063, 19.982], [1.961, 9.71, 17.364], [8.1, 9.35, 17.279], [3.969, 5.949, 19.902], [9.564, 4.499, 17.962], [1.605, 9.948, 13.801], [1.685, 5.947, 9.549], [2.711, 8.068, 12.908]]}, "run_times": ["melt and quench of 2 cells with the learned potential PET-MAD, 64 runs (180 atoms): 2,198 to 5,347 s each on 4 vCPUs (AMD EPYC, Intel Xeon).", "r²SCAN relaxation, 127 runs (180 atoms): 214 to 1,680 s each on 16 vCPUs (AMD EPYC, Intel Xeon).", "HSE06 single point, 4 runs (180 atoms): 546 to 1,137 s each on 16 vCPUs (AMD EPYC, Intel Xeon)."]}